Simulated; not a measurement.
{"formula": "VBO4", "space_group": "P-1", "property": "Bader charges", "method": {"name": "r²SCAN, with Bader's analysis of the density", "program": "our DFT code", "known_error": "In our tests on over 100 crystals, our DFT code's and VASP's mean charges of an element differed by 0.01 e in the median, and by about 0.3 e at most, in perchlorates, where our DFT code's match a calculation with all the electrons."}, "notes": ["Sites are numbered by element in the order of the structure's list, and are given only where an element's atoms differ by 0.05 e or more.", "A Bader charge is not an oxidation state: in a salt it's usually smaller, and in an alloy it also counts how the atoms share the space.", "Our own script averages the atoms' charges, and gives any maximum of the density on a bond between two like atoms of a non-metal or metalloid to those atoms.", "The remaining notes are on the crystal's structure and ground state.", "In our tests on thirteen oxides of pentavalent V, the gap in r²SCAN was from 13% narrower than the measured one to 30% wider, and more often wider."], "caution": "The crystal's structure or ground state is in some doubt; see the notes after the results.", "values": {"mean_charges_e": {"V": 2.34, "B": 2.45, "O": -1.2}, "charges_of_unlike_sites_e": {"O1": -1.19, "O2": -1.18, "O3": -1.2, "O4": -1.21, "O5": -1.19, "O6": -1.22, "O7": -1.18, "O8": -1.23, "O9": -1.2, "O10": -1.15, "O11": -1.21, "O12": -1.21}, "mean_basin_volumes_Å3": {"V": 7.5, "B": 1.2, "O": 15.4}}, "structure": {"cell": {"a": 7.875, "b": 8.218, "c": 7.892, "alpha": 106.54, "beta": 93.33, "gamma": 116.9}, "sites": [["V", "2i", 0.0035, 0.2659, 0.1503], ["V", "2i", 0.3086, 0.4009, 0.6875], ["V", "2i", 0.4312, 0.0336, 0.2805], ["B", "2i", 0.0041, 0.9333, 0.2425], ["B", "2i", 0.3167, 0.6032, 0.4261], ["B", "2i", 0.3925, 0.746, 0.9594], ["O", "2i", 0.0089, 0.1193, 0.2646], ["O", "2i", 0.0614, 0.1878, 0.9512], ["O", "2i", 0.1315, 0.1701, 0.6603], ["O", "2i", 0.1597, 0.5118, 0.267], ["O", "2i", 0.2003, 0.9697, 0.3115], ["O", "2i", 0.2236, 0.766, 0.9026], ["O", "2i", 0.2392, 0.4975, 0.5521], ["O", "2i", 0.3872, 0.8114, 0.5221], ["O", "2i", 0.3438, 0.5446, 0.9074], ["O", "2i", 0.4589, 0.1648, 0.1435], ["O", "2i", 0.4672, 0.8466, 0.1535], ["O", "2i", 0.481, 0.5825, 0.367]], "relaxed_in": "r²SCAN", "starting_structure": "a calculated one from the Materials Project"}, "ground_state": {"method": "r²SCAN", "program": "our DFT code", "energy_above_hull_meV_per_atom": 47, "magnetic_order": "none"}, "notes_on_the_results": {"notes": ["The remaining notes are on the crystal's structure and ground state.", "The crystal's relaxation moved far from the starting structure.", "Another structure of this formula, one from the Materials Project in space group I-4, lies 30 meV per atom below the crystal."]}, "run_times": {"this_property": ["Our DFT code, r²SCAN single point with Bader charges (36 atoms, 100 k-points): 56 s on 16 vCPUs (Intel Xeon)."]}}